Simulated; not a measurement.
{"formula": "Fe3Am(BO3)4", "space_group": "C2", "property": "relaxed structure and formation energy", "method": {"name": "r²SCAN+U (U = 2.5 eV on Fe)", "program": "dft", "known_error": "On oxides and halides with a U in our tests, it missed measured formation enthalpies by 0.03 eV per atom and volumes by 1% on average."}, "notes": ["DFT took every step of the relaxation. No distortion of lower symmetry was looked for, except any that an order of spins or orbitals brings, so the crystal may be unstable against one.", "The values with spin–orbit coupling rest on a further run, with no atom moved and the spins started along c. All the others leave it out. With Pa to Cm we haven't tested the coupling's effect on the formation energy against measurement, and it can differ much between functionals and between programs.", "The hull is built from a list of measured and predicted phases of these elements, in the same method. Most of those were relaxed by a learned potential and then loosely by DFT, which in a few left the potential's cell as it was.", "The energies of the metals with a U, and of O₂, F₂ and Cl₂, each have a shift that is fitted to measured formation enthalpies.", "The density takes Am's mass number as 243.", "A label such as Fe1 counts that element's sites, in the structure's order.", "Nearly all the compounds of Am from which the hull is built are copies of like elements' compounds, so a missing competing phase is likelier than usual.", "A partly filled 5f shell has several states in r²SCAN, and a calculation can end in one that is up to 0.1 eV per atom above the lowest, with another gap and another ranking of the magnetic orders. An order of the 5f electrons can distort a crystal far more here than it really does: in our tests it strained a cubic one by 3.5%. In our tests against measurement, r²SCAN bound trivalent americium too weakly, by about 0.8 eV for each Am atom, and tetravalent by 0.4. So it can make americium divalent where it really isn't.", "The moments on americium are the spins alone, without the orbital moment. In trivalent americium, the usual kind, the orbital moment cancels the spin, so americium may really have no moment.", "Americium has no stable isotope, so this crystal is radioactive.", "Its gap is called direct or indirect in the zone of the magnetic cell, which is twice as large as the crystal's primitive cell and folds its bands. r²SCAN puts the filled 5f levels of americium too high and the empty ones too low, so the real gap may be much wider than r²SCAN's, as it was by 1.5 to 2 eV in our tests of three dioxides.", "With spin–orbit coupling a gap in r²SCAN+U is usually too narrow, so it needn't be nearer the real one than the gap without.", "r²SCAN+U can choose the wrong magnetic order, or give one to a crystal that really has none."], "caution": "Some of these results are doubtful; see the notes after them.", "values": {"formation_energy_eV_per_atom": -2.417, "energy_above_hull_meV_per_atom": 15, "band_gap_eV": 0.81, "gap_is_direct": false, "least_direct_gap_eV": 0.86, "density_g_per_cm3": 5.28, "volume_Å3_per_atom": 10.16, "magnetic_order": "antiferromagnetic", "kind_of_order_is_decided_in_this_method": true, "net_moment_μB_per_formula_unit": 0.0, "formation_energy_with_spin_orbit_eV_per_atom": -2.424, "band_gap_with_spin_orbit_eV": 0.64, "dimensions_of_bonding": 3, "is_polar": true, "nearest_neighbours_Å": {"B–O": 1.36, "Fe–O": 1.95, "Am–O": 2.36}, "neighbours": {"Fe1 and Fe2": "6 O at 1.95 to 2.13 Å [FeO₆ octahedron, angles 75 to 101°]", "Am": "8 O at 2.36 to 2.74 Å [2 more O at 3.28 Å]", "B1, B2 and B3": "3 O at 1.36 to 1.38 Å", "O1, O2 and O3": "1 B at 1.37 to 1.38 Å and 2 Fe at 2.02 to 2.05 Å", "O4, O5 and O7": "1 B at 1.36 to 1.38 Å, 1 Fe at 1.95 to 1.98 Å (B–O–Fe 127 to 137°) and 1 Am at 2.36 to 2.48 Å", "O6": "1 B at 1.38 Å, 2 Fe at 2.06 and 2.13 Å and 1 Am at 2.74 Å"}, "shortest_distances_of_other_pairs_Å": {"Am–B": 2.94, "Fe–Fe": 3.21, "Fe–Am": 3.64}, "lowest_mixture_of_other_formulas": [{"formula": "AmB3O6", "space_group": "Pnma", "share_of_atoms": 0.5, "formation_energy_eV_per_atom": -2.915, "structure_is_by_analogy": true}, {"formula": "Fe2O3", "space_group": "R-3c", "share_of_atoms": 0.25, "formation_energy_eV_per_atom": -1.703, "structure_is_from": "the Materials Project"}, {"formula": "FeBO3", "space_group": "R-3c", "share_of_atoms": 0.25, "formation_energy_eV_per_atom": -2.195, "structure_is_from": "the Materials Project"}], "energy_above_that_mixture_meV_per_atom": 15}, "structure": {"cell": {"a": 7.668, "b": 9.44, "c": 6.141, "beta": 113.95}, "sites": [["Fe", "2a", 0, 0, 0], ["Fe", "4c", 0.2202, 0.3306, 0.5357], ["Am", "2a", 0, 0.5831, 0], ["B", "2b", 0, 0.0503, 0.5], ["B", "2b", 0, 0.6059, 0.5], ["B", "4c", 0.2214, 0.2793, 0.0531], ["O", "2b", 0, 0.1963, 0.5], ["O", "2b", 0, 0.4605, 0.5], ["O", "4c", 0.0707, 0.9783, 0.3574], ["O", "4c", 0.0989, 0.6737, 0.3901], ["O", "4c", 0.1705, 0.3644, 0.1975], ["O", "4c", 0.1939, 0.8355, 0.0883], ["O", "4c", 0.2076, 0.1338, 0.0468]], "relaxed_in": "r²SCAN+U (U = 2.5 eV on Fe)", "before_relaxation": {"source": "a guess, made by putting other elements into another crystal's structure, with its cell estimated from like compounds, by learned potentials and a fit to DFT's volumes", "space_group": "R32", "cell": {"a": 9.579, "c": 7.624}, "sites": [["Fe", "9d", 0.5502, 0, 0], ["Am", "3a", 0, 0, 0], ["B", "3b", 0, 0, 0.5], ["B", "9e", 0.4474, 0, 0.5], ["O", "9e", 0.5909, 0, 0.5], ["O", "9e", 0.8565, 0, 0.5], ["O", "18f", 0.0246, 0.2126, 0.1832]]}}, "notes_on_the_results": {"notes": ["The crystal's relaxation began in space group R32 with 20 atoms in the primitive cell, and didn't keep that symmetry.", "Through its 6 O, Fe1 shares edges with 2 Fe and 1 Am, and corners with 2 Am and 6 B. Through its 6 O, Fe2 shares edges with 2 Fe and 1 Am, and corners with 1 Am and 6 B. Through its 8 O, Am shares edges with 3 Fe and 2 B, and corners with 4 Fe and 4 B. Through its 3 O, B1 shares corners with 6 Fe. Through its 3 O, B2 shares corners with 4 Fe and 2 Am. Through its 3 O, B3 shares an edge with 1 Am, and corners with 4 Fe and 1 Am.", "The formation energy is relative to Fe's fitted energy, distorted double hcp Am (antiferromagnetic in r²SCAN, unlike the real metal), α-rhombohedral B and O₂'s fitted energy.", "No other structure of this formula was found to lie lower.", "The starting structure's symmetry leaves electrons in a partly filled degenerate level, so strains that split it were tried too, and led to this state.", "Occupations of the d shells' natural orbitals, out of 1 for each spin, with U = 2.5 eV on Fe: Fe2, majority 1.00 × 3, 0.99 × 2 and minority 0.25, 0.23, 0.09, 0.08, 0.07; Fe1, majority 1.00 × 3, 0.99 × 2 and minority 0.25, 0.24, 0.09, 0.08, 0.06.", "Its band edges weren't searched for again with spin–orbit coupling, so its gap with that may be too wide."]}, "run_times": {"relaxation_and_ground_state": ["r²SCAN+U single point, 4 runs (20 atoms, spin-polarised): from 74 s (100 k-points, light settings) to 3.8 min (54 k-points) on 4 vCPUs (Intel Xeon), summing to 7.7 min.", "r²SCAN+U single point, 32 runs (spin-polarised): from 12 s (20 atoms, 160 k-points, light settings) to 2.4 min (20 atoms, 192 k-points) on 16 vCPUs, summing to 28 min.", "r²SCAN+U search for the lowest filling of the orbitals (20 atoms, 3×3×3 k-mesh, spin-polarised, light settings): 6.3 min on 4 vCPUs (Intel Xeon).", "r²SCAN+U relaxation, 7 runs (spin-polarised): from 86 s (20 atoms, 100 k-points, 6 steps) to 17 min (40 atoms, 45 k-points, 9 steps) on 16 vCPUs, summing to 37 min.", "r²SCAN+U single point with band energies, 3 runs (40 atoms, spin-polarised): from 54 s (30 k-points, bands at 11 k-points) to 3.1 min (108 k-points, bands at 105 k-points) on 16 vCPUs, summing to 5.0 min.", "r²SCAN+U+SOC single point with band energies (40 atoms, 30 k-points, bands at 11 k-points): 4.2 min on 16 vCPUs (AMD EPYC).", "Together these used 21 vCPU-hours."]}}